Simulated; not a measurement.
{"formula": "La4ScIn3", "space_group": "I4/mmm", "property": "magnetic moments under pressure", "method": {"name": "r²SCAN, from cells of slightly less and more volume with the shape and atoms relaxed, at 0 K", "program": "dft", "known_error": "In our tests of r²SCAN on three strongly magnetic metals, the net moment's fall with pressure was within 12% of the measured one in two of them, but three times too small in YFe₂, and in 29 crystals whose d ln m/d ln V was 1 or more, another meta-GGA found no magnetic order in half, and typically differed by a factor of two in the rest."}, "notes": ["The remaining notes are on the crystal's structure and ground state.", "r²SCAN can give a metal moments that are too large, or that the real one lacks, and can choose the wrong order."], "caution": "Some of these results are doubtful; see the notes after them.", "structure": {"cell": {"a": 5.028, "c": 19.251}, "sites": [["La", "8g", 0, 0.5, 0.1279], ["Sc", "2a", 0, 0, 0], ["In", "2b", 0, 0, 0.5], ["In", "4e", 0, 0, 0.2506]], "relaxed_in": "r²SCAN", "starting_structure": "a calculated one from the Alexandria database"}, "values": {"log_moment_slope_with_log_volume": null, "hydrostatic_bulk_modulus_GPa": 34.0}, "ground_state": {"method": "r²SCAN", "program": "dft", "energy_above_hull_meV_per_atom": 95, "magnetic_order": "antiferromagnetic"}, "notes_on_the_results": {"notes": ["With 2% less and more volume (steps of 0.02 in ln V), and the shape and atoms relaxed, in the same magnetic order, the pressure changes by +0.68 and −0.69 GPa, which is a bulk modulus of 34.0 GPa. Each 1% of volume changes a by 0.63% and c by −0.26%.", "The integral of the spin density's size, which is 0.31 μB per atom, changes by −14.00% when squeezed and by +7.82% when stretched. Those make no single slope, as where the spin state changes. The squeezed side alone gives a d ln m/d ln V of 7.00 and the stretched side 3.91, and neither counts as a result.", "Its elastic constants give a hydrostatic bulk modulus of 37.2 GPa instead, so the modulus and any slopes are rough."]}, "run_times": {"this_property": ["r²SCAN relaxation in a fixed cell, 7 runs (16 atoms, 196 k-points, spin-polarised): from 24 s (2 steps) to 74 s (3 steps) on 16 vCPUs, summing to 5.2 min."]}}